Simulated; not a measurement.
{"material": "amorphous SiO₂/largely crystalline HfO₂ with an oxide layer of 75% Po and 25% Dy", "family": "dipole layers between amorphous silica and largely crystalline hafnia", "design": {"dopant": "Dy", "codopant": "Po", "share": 75}, "added_cations_1e14_per_cm2": {"Dy": 1.81, "Po": 5.44}, "method": "Learned potentials made this structure. NEP89 quenched the two films, and PET-MAD relaxed them, and then, with every mass set to 25 u, melted the middle of the stack at 5000 K, held it at 3200 K for 4.5 ps, cooled it to 1400 K in 9 ps and then to 100 K, and relaxed it. r²SCAN in our DFT code at 500 eV (PAW, Γ point, dipole correction) then relaxed it for up to 12 steps, towards 0.12 eV/Å. Atoms tagged 0 stayed where the potentials put them, and those tagged 2 moved as one body. The undoped stacks' and crystalline oxides' values were calculated beforehand in our DFT code, with the same PAW files. A threshold shift is the vacuum step of a blank, which is the same stack with a layer of HfO₂, less this stack's. The learned potential is poor for open 4f shells, so it melted Y in place of Dy, and only the DFT relaxation tells the two apart. There Dy is trivalent, with its 4f electrons held in the core, so their levels are left out of the gap.", "check_against_measurements": "This method missed its check: for six elements, differences between mean shifts were 0.32 V off, where 0.25 was allowed and predicting no change gives 0.44. That supports a large change's direction, and not its size. The other quantities are unchecked. Measured with Dy alone, in other stacks: about −0.25 V from a 1 nm cap, of which an unknown share reached the interface (Van Elshocht et al., Journal of Vacuum Science and Technology B 27, 209, 2009). No measured shift was compared for Po.", "limits": "There is no silicon channel, gate metal or fixed charge, and the layer was put at the interface by hand. The potentials have no explicit long-range electrostatics. PET-MAD's energies favour large dipoles more than r²SCAN's do, so it probably exaggerates differences between layers. The slab's free faces can set its gap. The melt's height is fixed by an assumed volume for each oxide, which the added thickness mostly repeats.", "note": "This is one small glass. Its step scatters from glass to glass by 0.6 to 1.2 V, depending on the layer, so only the mean of many is a prediction. A state's shares are as our DFT code divides it among the atoms, and another division would give other shares.", "caution": "Some of these results are doubtful; see the notes after them.", "zero_of_the_shifts": "The blank only adds HfO₂ to HfO₂, which should shift nothing, yet its vacuum step lies 0.26 ± 0.05 V from that of the stack with no layer, for an unknown cause. So the zero of these shifts is unsure by about that much, and those from the blank were mostly more negative than the measured ones.", "threshold_shift_of_all_cells_V": {"mean": -0.756, "standard_error": 0.068, "cells": 127, "mean_from_the_stack_with_no_layer": -0.495}, "r2SCAN": {"vacuum_step_hafnia_less_silica_eV": -0.554, "slab_gap_eV": 2.245, "highest_filled_state_shares": {"O": 0.95, "Si": 0.0, "Hf": 0.04, "Po": 0.0, "Dy": 0.0}, "lowest_empty_state_shares": {"O": 0.48, "Si": 0.03, "Hf": 0.0, "Po": 0.47, "Dy": 0.01}, "threshold_shift_V": -0.214, "largest_force_left_eV_per_angstrom": 1.002, "dopants": {"Dy": {"effective_coordination_number": 4.92, "oxygen_bond_angstrom": 2.236, "share_of_its_oxygens_on_Si": 0.82, "share_of_its_oxygens_on_Hf": 0.09}, "Po": {"effective_coordination_number": 3.93, "oxygen_bond_angstrom": 2.105, "share_of_its_oxygens_on_Si": 0.5, "share_of_its_oxygens_on_Hf": 0.4}}, "Si_O_Si_bridges": 38, "oxygens_on_one_Si": 20, "O_O_bonds": 0}, "structure_from_the_learned_potentials": {"cell_angstrom": [10.5, 10.5, 30.0], "elements": "O Si Si O O Si Si O O Si O O O O O O Si Si O O O O O Si O O O O O Si O O Si Si Si O O O O O Si O Si O O Si O Si O O O O O O Si Si Si O Si O Si O O O O O Si Si Si O O O O O Hf O O O O O Hf O Hf O Hf O O O O Hf O O O O O Hf O Hf Hf O Hf O O Hf Hf O O O O Hf O O Hf O O Hf Hf O Hf Hf O Hf Hf O O O Hf O O O O Hf O Hf O O Hf Hf O O O O O O O O O Po O Po O O Po Dy Po Po Dy O O O O O O Po O O O", "tags": "10001001011011011111001100001111101001110010110010011001110010110010011122221221212122121122222112222121121211221221121211111121211221122211111111111111111111111111111", "positions_angstrom": [[10.331, 8.896, 12.527], [0.858, 0.258, 6.751], [0.683, 7.931, 6.403], [0.767, 7.976, 8.034], [6.224, 9.808, 9.602], [5.648, 7.048, 6.658], [1.409, 3.101, 6.816], [5.417, 1.596, 17.497], [6.904, 7.275, 5.606], [1.654, 10.005, 17.042], [3.236, 10.187, 17.336], [8.52, 2.298, 8.279], [5.372, 2.041, 10.118], [5.802, 0.026, 11.882], [2.857, 6.079, 8.123], [5.65, 4.246, 14.134], [2.187, 5.91, 12.391], [6.282, 0.739, 10.538], [0.367, 4.662, 9.686], [1.98, 8.793, 10.317], [10.346, 3.455, 6.558], [1.143, 9.414, 5.869], [0.814, 6.013, 18.685], [9.472, 8.226, 11.242], [4.306, 6.373, 6.002], [8.108, 4.556, 7.057], [7.948, 8.412, 7.69], [8.141, 2.042, 5.806], [9.987, 9.13, 9.959], [8.794, 2.458, 9.918], [2.057, 3.094, 11.108], [8.787, 3.902, 10.814], [5.183, 5.211, 12.902], [8.178, 8.204, 6.07], [5.472, 3.684, 10.135], [1.36, 10.481, 8.274], [1.685, 6.778, 5.876], [1.341, 8.58, 16.413], [4.19, 4.42, 9.522], [6.597, 6.537, 15.961], [8.206, 0.493, 6.359], [6.148, 6.028, 7.806], [2.713, 2.008, 12.139], [6.993, 0.261, 7.454], [3.581, 5.326, 12.986], [8.082, 10.006, 16.898], [1.627, 2.932, 8.403], [8.802, 3.104, 6.882], [6.557, 9.689, 16.439], [5.395, 8.51, 7.387], [6.852, 3.969, 9.308], [10.357, 2.053, 10.119], [9.885, 6.625, 11.184], [9.749, 0.4, 6.873], [2.838, 5.842, 6.529], [1.027, 3.176, 9.87], [9.522, 5.308, 10.303], [4.663, 7.032, 10.058], [6.639, 9.308, 8.123], [1.596, 1.596, 6.183], [1.871, 1.796, 15.066], [2.412, 4.269, 6.244], [1.122, 0.6, 15.906], [7.801, 1.359, 10.595], [9.667, 7.594, 5.88], [8.064, 9.692, 5.364], [3.55, 5.951, 9.615], [0.899, 9.18, 9.124], [7.376, 5.182, 8.374], [8.49, 5.971, 9.219], [0.942, 5.0, 12.86], [5.75, 4.401, 11.582], [4.602, 6.429, 22.824], [4.272, 8.178, 24.635], [3.124, 9.929, 24.209], [7.081, 4.679, 24.589], [8.934, 6.632, 14.234], [9.525, 8.182, 24.632], [7.124, 9.932, 22.629], [1.99, 7.404, 13.087], [0.46, 1.179, 23.103], [5.493, 4.564, 17.266], [5.716, 4.678, 23.111], [9.386, 4.146, 16.512], [3.126, 2.928, 24.207], [1.829, 4.684, 24.585], [0.873, 2.825, 18.639], [7.13, 6.423, 22.627], [6.232, 6.472, 19.066], [7.25, 9.826, 20.447], [4.6, 2.929, 22.816], [4.598, 9.932, 22.825], [9.851, 6.432, 22.819], [1.827, 1.179, 24.575], [9.524, 4.684, 24.636], [1.704, 9.887, 20.434], [4.305, 7.415, 17.329], [8.38, 6.429, 24.212], [5.715, 1.181, 23.114], [9.522, 1.175, 24.631], [8.378, 2.93, 24.217], [5.875, 0.927, 14.63], [1.874, 2.933, 22.623], [1.865, 2.812, 20.406], [5.007, 4.722, 19.253], [7.13, 2.929, 22.631], [2.886, 4.83, 17.213], [9.85, 2.933, 22.827], [0.532, 1.19, 20.815], [9.729, 1.167, 18.979], [9.844, 9.929, 22.814], [7.083, 8.179, 24.581], [0.968, 4.555, 17.414], [1.874, 9.926, 22.622], [1.879, 6.428, 22.623], [7.641, 3.101, 20.571], [7.505, 6.482, 20.616], [4.269, 1.183, 24.635], [4.751, 7.962, 19.208], [3.126, 6.428, 24.21], [1.136, 4.635, 20.981], [4.831, 1.393, 19.436], [1.744, 6.516, 20.342], [0.69, 8.178, 21.008], [2.916, 8.474, 19.828], [8.405, 8.22, 20.542], [0.465, 4.683, 23.108], [3.661, 3.223, 19.653], [1.831, 8.181, 24.579], [5.575, 9.873, 19.155], [0.854, 10.294, 18.492], [8.378, 9.928, 24.211], [7.08, 1.183, 24.59], [4.773, 0.389, 16.234], [5.87, 8.157, 21.027], [4.271, 4.675, 24.63], [0.464, 8.182, 23.104], [5.712, 8.18, 23.111], [3.413, 1.681, 15.427], [5.96, 1.137, 21.042], [8.599, 4.826, 20.576], [8.47, 1.087, 20.548], [8.71, 2.832, 18.713], [3.056, 0.896, 20.32], [3.677, 6.115, 19.897], [6.029, 4.722, 21.048], [8.71, 1.061, 16.736], [10.062, 4.439, 14.428], [2.703, 0.636, 11.24], [7.69, 2.965, 16.732], [7.935, 2.853, 14.632], [1.1, 3.202, 15.409], [1.887, 9.488, 12.222], [0.276, 7.768, 14.843], [6.226, 2.346, 13.343], [7.326, 7.812, 14.702], [5.825, 8.275, 11.368], [0.618, 5.748, 15.609], [1.695, 1.588, 13.411], [8.887, 8.895, 15.928], [4.121, 2.465, 12.686], [7.914, 8.338, 11.478], [2.402, 5.995, 10.783], [4.415, 5.796, 16.133], [6.194, 3.013, 19.257], [8.387, 9.983, 18.52], [5.808, 6.714, 12.988]]}, "structure_after_r2SCAN": {"cell_angstrom": [10.5, 10.5, 30.0], "elements": "O Si Si O O Si Si O O Si O O O O O O Si Si O O O O O Si O O O O O Si O O Si Si Si O O O O O Si O Si O O Si O Si O O O O O O Si Si Si O Si O Si O O O O O Si Si Si O O O O O Hf O O O O O Hf O Hf O Hf O O O O Hf O O O O O Hf O Hf Hf O Hf O O Hf Hf O O O O Hf O O Hf O O Hf Hf O Hf Hf O Hf Hf O O O Hf O O O O Hf O Hf O O Hf Hf O O O O O O O O O Po O Po O O Po Dy Po Po Dy O O O O O O Po O O O", "tags": "10001001011011011111001100001111101001110010110010011001110010110010011122221221212122121122222112222121121211221221121211111121211221122211111111111111111111111111111", "positions_angstrom": [[10.306, 8.58, 12.61], [0.858, 0.258, 6.751], [0.683, 7.931, 6.403], [0.767, 7.976, 8.034], [6.226, 9.806, 9.61], [5.648, 7.048, 6.658], [1.409, 3.101, 6.816], [5.725, 1.115, 17.442], [6.904, 7.275, 5.606], [1.938, 9.72, 16.955], [3.525, 9.923, 17.254], [8.52, 2.298, 8.279], [5.42, 2.02, 10.15], [5.922, 0.02, 11.951], [2.857, 6.079, 8.123], [5.828, 4.25, 14.093], [2.442, 6.148, 12.377], [6.321, 0.709, 10.57], [0.429, 4.588, 9.784], [2.011, 8.849, 10.28], [10.346, 3.455, 6.558], [1.143, 9.414, 5.869], [1.057, 5.631, 18.742], [9.461, 8.106, 11.262], [4.306, 6.373, 6.002], [8.108, 4.556, 7.057], [7.948, 8.412, 7.69], [8.141, 2.042, 5.806], [10.015, 9.075, 10.023], [8.838, 2.394, 9.907], [2.121, 2.952, 11.139], [8.799, 3.826, 10.795], [5.309, 5.188, 12.866], [8.178, 8.204, 6.07], [5.492, 3.661, 10.131], [1.36, 10.481, 8.274], [1.685, 6.778, 5.876], [1.694, 8.373, 16.15], [4.203, 4.4, 9.53], [6.755, 6.257, 15.972], [8.206, 0.493, 6.359], [6.148, 6.028, 7.806], [2.896, 1.932, 12.192], [6.993, 0.261, 7.454], [3.713, 5.327, 12.954], [8.322, 9.671, 16.668], [1.627, 2.932, 8.403], [8.802, 3.104, 6.882], [6.775, 9.319, 16.175], [5.395, 8.51, 7.387], [6.852, 3.969, 9.308], [10.4, 1.98, 10.125], [9.862, 6.51, 11.191], [9.749, 0.4, 6.873], [2.838, 5.842, 6.529], [1.086, 3.097, 9.907], [9.537, 5.226, 10.288], [4.716, 7.021, 10.026], [6.639, 9.308, 8.123], [1.596, 1.596, 6.183], [2.086, 1.573, 15.077], [2.412, 4.269, 6.244], [1.329, 0.431, 15.99], [7.851, 1.303, 10.59], [9.667, 7.594, 5.88], [8.064, 9.692, 5.364], [3.598, 5.948, 9.588], [0.899, 9.18, 9.124], [7.376, 5.182, 8.374], [8.545, 5.915, 9.187], [1.163, 5.698, 13.194], [5.84, 4.383, 11.551], [4.946, 5.952, 22.777], [4.616, 7.701, 24.588], [3.467, 9.452, 24.162], [7.424, 4.202, 24.542], [9.071, 6.119, 14.271], [9.869, 7.705, 24.585], [7.467, 9.455, 22.582], [2.712, 7.775, 12.85], [0.803, 0.702, 23.056], [5.715, 4.139, 17.176], [6.06, 4.201, 23.064], [9.606, 3.649, 16.485], [3.47, 2.451, 24.16], [2.172, 4.207, 24.538], [1.071, 2.405, 18.681], [7.473, 5.946, 22.58], [6.523, 5.989, 19.013], [7.583, 9.363, 20.398], [4.943, 2.452, 22.769], [4.942, 9.454, 22.778], [10.194, 5.955, 22.772], [2.171, 0.702, 24.528], [9.868, 4.207, 24.589], [2.031, 9.415, 20.412], [4.511, 7.038, 17.327], [8.723, 5.952, 24.165], [6.058, 0.704, 23.067], [9.866, 0.698, 24.584], [8.722, 2.453, 24.17], [6.242, 1.217, 14.865], [2.218, 2.456, 22.576], [2.193, 2.355, 20.406], [5.286, 4.253, 19.207], [7.473, 2.452, 22.584], [3.104, 4.476, 17.279], [10.194, 2.456, 22.78], [0.872, 0.72, 20.787], [10.107, 0.756, 18.979], [10.188, 9.452, 22.767], [7.427, 7.702, 24.534], [1.171, 4.194, 17.455], [2.218, 9.449, 22.575], [2.222, 5.951, 22.576], [7.887, 2.608, 20.51], [7.82, 6.002, 20.546], [4.612, 0.706, 24.588], [5.079, 7.5, 19.207], [3.47, 5.951, 24.163], [1.486, 4.17, 20.947], [5.121, 0.907, 19.395], [2.078, 6.07, 20.349], [1.011, 7.724, 20.968], [3.246, 8.024, 19.799], [8.707, 7.76, 20.33], [0.809, 4.206, 23.061], [3.943, 2.741, 19.559], [2.175, 7.704, 24.532], [5.915, 9.408, 19.112], [1.166, 9.855, 18.437], [8.721, 9.451, 24.164], [7.424, 0.706, 24.543], [5.031, 0.075, 16.082], [6.229, 7.684, 20.978], [4.614, 4.198, 24.583], [0.807, 7.706, 23.057], [6.056, 7.703, 23.064], [3.637, 1.266, 15.227], [6.296, 0.707, 20.971], [8.874, 4.31, 20.421], [8.807, 0.621, 20.505], [8.888, 2.222, 18.509], [3.387, 0.427, 20.316], [4.005, 5.662, 19.878], [6.341, 4.231, 20.983], [8.758, 0.667, 16.171], [10.171, 4.208, 14.561], [3.062, 0.514, 11.381], [7.856, 2.468, 16.642], [8.202, 2.932, 14.452], [1.462, 3.005, 15.477], [1.766, 9.54, 12.194], [0.456, 7.398, 14.766], [6.431, 2.39, 13.334], [7.534, 7.432, 14.688], [5.793, 8.285, 11.41], [0.66, 5.494, 15.829], [1.808, 1.502, 13.415], [9.121, 8.481, 15.816], [4.254, 2.523, 12.748], [7.886, 8.232, 11.402], [2.457, 6.01, 10.761], [4.593, 5.428, 16.174], [6.466, 2.546, 19.164], [8.687, 9.74, 18.258], [5.906, 6.69, 12.962]]}, "notes_on_the_results": {"known_limit": "Where our DFT code holds a lanthanide's 4f shell in the core, it uses pslibrary's PAW files with an added f projector. That projector was set by agreement with VASP, so a repeat in VASP isn't wholly independent. "}, "run_times": ["melt and quench of 2 cells with the learned potential PET-MAD, 64 runs (167 atoms): 2,096 to 4,806 s each on 4 vCPUs (AMD EPYC, Intel Xeon).", "r²SCAN relaxation in our DFT code, 128 runs (167 atoms): 538 to 2,374 s each on 16 vCPUs (AMD EPYC, Intel Xeon).", "HSE06 single point in our DFT code, 4 runs (167 atoms): 766 to 1,958 s each on 16 vCPUs (AMD EPYC, Intel Xeon)."]}